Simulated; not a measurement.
{"reaction": "[Ru(H₂O)₆]³⁺ + C₂H₂O₂S²⁻ ⇌ [Ru(C₂H₂O₂S)(H₂O)₄]⁺ + 2 H₂O", "what": "Binding of C₂H₂O₂S²⁻, to give Ru(III) with 1 × thioglycolate, at a net charge of +1", "ligand": {"name": "thioglycolate", "as_a_neutral_molecule": "C₂H₄O₂S", "SMILES_without_its_movable_protons,_and_with_its_donors_numbered": "[S-:1]CC([O-:2])=[O:3]"}, "about": "An equilibrium in water at 25 °C and infinite dilution, of the sort that decides what wet etches, cleans and polishes dissolve and keep in solution. A complex here has one central atom, and is given in its lowest form found, with whatever number of bound waters that has. Ions and ligands are crossed to fill series, so many of these species would really precipitate, polymerise or react further, or form too slowly to be seen, and none of that is considered.", "series": ["Binding of C₂H₂O₂S²⁻, to give M(III) with 1 × thioglycolate, at a net charge of +1", "Binding of L, with a charge of −2, to give Ru(III) with 1 × L, at a net charge of +1", "Binding of C₂H₂O₂S²⁻, to give Ru(III) with n × thioglycolate, at a net charge of +3 − 2n"], "method": {"solvent": "There are two models of the water, both inside a continuum. The fuller one gives each solute 12 explicit outer waters, beyond any that are bound to its centre. The other has no outer waters. The continuum has no hydrogen bonds, and hydrates small or highly charged ions too weakly, so without outer waters a reaction that neutralises charge is often too favourable by many powers of ten.", "structures": "The learned potential OrbMol-v2, with a cheap continuum and corrections from DFT, searched the number of bound waters, the donors, the protons' places, the shape and the conformation. The lowest forms were then relaxed in B3LYP-D4 by PySCF, in C-PCM water with SMD's radii, with def2-SVP on H to F, def2-TZVP on heavier atoms (less the main groups' f functions), and diffuse functions on N, chalcogens and halogens. They were ranked by their free energy in ωB97M-V, the main method, less 8 kJ/mol for each bound water, which is our estimate of its gain from outer waters. The lowest was given outer waters, as were any close second and any likely form with one or two more bound waters, which may last only among outer ones. The lowest of those was then taken, by that method and the potential's vibrations, or by DFT's own where those were in doubt. It's used in every method. The model with no outer waters uses the form from which that cluster was begun, which needn't be its own lowest. Except under its clusters, a species is described below as it is with no outer waters.", "outer_waters": "The learned potential searched about 250 arrangements of the outer waters on that form, and B3LYP-D4 relaxed the whole of the likeliest cluster in which the solute keeps its protons and ligands. Its vibrations are from one-sided differences of DFT's forces, less the potential's estimate of their anharmonic error. A solute X has the chemical potential of X(H₂O)₁₂, less that of (H₂O)₁₂ at a twelfth of the liquid's concentration. One minimum so stands for the liquid's many arrangements. Bound waters may come off as it relaxes, which leaves more than 12 outer ones, and those further ones are subtracted at water's own chemical potential. The solute's conformation isn't searched again among the waters, so it may keep an inner hydrogen bond that they would really open. A free ligand, or an ion with only water's ligands, usually has the mean of two or three independent searches. Any CCSD(T) value with outer waters is ωB97M-V's, plus what CCSD(T) changes in the reaction without them, in which each proton is for this counted as H₃O⁺ less H₂O. There is none if a species has another form among the waters.", "free_energies": "All methods share the terms for nuclear motion: a rigid rotor with B3LYP-D4's unscaled harmonic vibrations, from differences of its forces, with Grimme's free-rotor entropy for modes under about 100 cm⁻¹. Small imaginary wavenumbers, which waters' nearly free turns often give, count as real. The terms include the spin's multiplicity and the symmetry number, which for a complex and its clusters is that of its donors on the nearest ideal polyhedron, halved if it's chiral and its ligand isn't. A linear complex has the whole molecule's, if that is larger. Other forms, conformers and orbital degeneracy aren't counted. Solutes are at 1 mol/L, and water is the pure liquid.", "energies": "Final energies are single points by PySCF, in the def2-TZVPD basis with density fitting, in SMD's continuum of water at 25 °C, with SMD18's radii for Br and I and at least 2 Å for each metal. Elements past Kr have def2's scalar-relativistic core potentials, and there is no other relativity, no spin–orbit coupling and no counterpoise correction. The second continuum is C-PCM, with 1.2 times the van der Waals radii (1.32 Å for H, and at least 2.4 Å for metals) and no surface tensions. The values in a vacuum are on the same structures. There most ions with two or more negative charges don't bind their last electrons, which only the basis holds in. Open shells are unrestricted. Several fillings of the centre's open shell were tried where its levels lie close.", "water": "With outer waters, a water molecule's chemical potential is the step from (H₂O)₁₂ to (H₂O)₁₃, by the means of about 16 searches of each. Without them, it's that of one molecule in the continuum, at 55.34 mol/L.", "properties": "Charges, spins and Wiberg's bond orders are of ωB97M-V's orbitals in SMD, in intrinsic atomic orbitals that are built on the free atoms' Hartree–Fock orbitals. The frontier levels are that calculation's too, where the lowest empty one is often a diffuse state, and the dipole is about the centre of mass.", "tests": "Of 464 species that were searched again with twice the starts, 13 came out over 14 kJ/mol lower with outer waters, which is 2.5 powers of ten in a constant, and 13 as much higher. The largest fall was 25 kJ/mol. Of 925 searches of outer waters on ions that had several, 1 ended over 25 kJ/mol above their middle one, or the lower of two. Such a stray is left out, but wouldn't be noticed in a complex with a ligand, which nearly always has only one. In 189 reactions with no outer waters, ωB97M-V/def2-QZVPPD was 2.9 kJ/mol from the main method on average (4.2% of their free energies' mean size). In 189 reactions with no outer waters, ωB97M-V by Psi4 was 0.9 kJ/mol from the main method on average (1.3% of their free energies' mean size).", "runs": "The runs below include those on rival forms, whose warnings needn't apply to the forms that are used."}, "results": [{"model": "with 12 outer waters", "equation": "[Ru(H₂O)₆]³⁺ + C₂H₂O₂S²⁻ ⇌ [Ru(C₂H₂O₂S)(H₂O)₄]⁺ + 2 H₂O", "known_error": "Against 553 binding constants that were measured, or follow from measured constants, ωB97M-V's values with 12 outer waters were 2.5 powers of ten off on average (50% of their mean size), with a mean error of +1.8. The other methods' average misses were: PBE0-D3(BJ) 3.3, r²SCAN-D4 2.9, CCSD(T) 2.5 (on 131). Between like-charged cases that differ only in the ion or the ligand, the 2741 changes were off by 67% of their measured mean size, and 92% of the 1754 of a power of ten or more had the right sign. Within one oxidation state, the 2708 changes were off by 67% of their measured mean size, and 92% of the 1736 of a power of ten or more had the right sign. The check of ωB97M-V, whose marks were 2 powers of ten, 50% and 85%, was missed. For the 172 with a ligand that we class, like this one, as binding by two donors, the mean error was +2.3, with a standard deviation of 1.8. For the 22 with this case's charges, the mean error was +1.6, with a standard deviation of 1.7. For the 3 with this ligand, the mean error was +0.9. Too few have this ion to give an error for those.", "scatter": "Independent searches of one solute's outer waters scatter by about 6 kJ/mol, which here is a standard deviation of about 1.3 in the value.", "log₁₀ K of binding": {"ωB97M-V": 23.2, "PBE0-D3(BJ)": 25.9, "r²SCAN-D4": 26.9}, "agreement": "The 3 methods agree in sign, and span 3.7, or 16% of ωB97M-V's value. They share the structures and the model of the water, whose errors aren't in that spread."}, {"model": "with no outer waters", "equation": "[Ru(H₂O)₆]³⁺ + C₂H₂O₂S²⁻ ⇌ [Ru(C₂H₂O₂S)(H₂O)₄]⁺ + 2 H₂O", "known_error": "Against 553 binding constants that were measured, or follow from measured constants, ωB97M-V's values with no outer waters were 9.3 powers of ten off on average (185% of their mean size), with a mean error of +9.3. The other methods' average misses were: PBE0-D3(BJ) 10.0, r²SCAN-D4 10.1, LC-ωPBE-D3(BJ) 10.4, CCSD(T) 9.1 (on 188). Between like-charged cases that differ only in the ion or the ligand, the 2741 changes were off by 121% of their measured mean size, and 93% of the 1754 of a power of ten or more had the right sign. Within one oxidation state, the 2708 changes were off by 120% of their measured mean size, and 93% of the 1736 of a power of ten or more had the right sign. The check of ωB97M-V, whose marks were 2 powers of ten, 50% and 85%, was missed. For the 172 with a ligand that we class, like this one, as binding by two donors, the mean error was +9.8, with a standard deviation of 4.6. For the 22 with this case's charges, the mean error was +14.4, with a standard deviation of 6.3. For the 3 with this ligand, the mean error was +14.3. Too few have this ion to give an error for those.", "log₁₀ K of binding": {"ωB97M-V": 48.0, "PBE0-D3(BJ)": 52.0, "r²SCAN-D4": 53.6, "LC-ωPBE-D3(BJ)": 49.2}, "agreement": "The 4 methods agree in sign, and span 5.6, or 12% of ωB97M-V's value. They share the structures and the model of the water, whose errors aren't in that spread.", "in_another_continuum": {"ωB97M-V in C-PCM": 59.2}}], "free_energy's_parts_kJ_per_mol": {"ωB97M-V energy in a vacuum": -2639.9, "ωB97M-V SMD solvation": 2397.5, "B3LYP-D4 nuclear motion, with spin and symmetry": -31.8, "total with no outer waters": -274.2, "ωB97M-V change to the model with outer waters": 141.8, "total with 12 outer waters": -132.3}, "species": [{"species": "[Ru(H₂O)₆]³⁺", "spin": "doublet", "spins_tried": ["doublet"], "ωB97M-V_⟨S²⟩": 0.752, "coordination_number": 6, "shape": "octahedral", "bonds_to_the_centre": [{"donor": "H₂O", "B3LYP-D4_lengths_Å": [2.025, 2.026, 2.033, 2.034, 2.084, 2.084], "ωB97M-V_bond_orders": [0.41, 0.41, 0.41, 0.41, 0.35, 0.35]}], "ωB97M-V_charges_e": {"Ru": 1.47, "H₂O, on average": 0.26}, "ωB97M-V_spin_on_the_centre": 0.92, "most_positive_proton": {"on": "O", "ωB97M-V_charge_e": 0.459, "B3LYP-D4_bond_length_Å": 0.975}, "ωB97M-V_levels_eV": {"highest filled": -10.667, "lowest empty": -1.834}, "ωB97M-V_dipole_D": 0.03, "ωB97M-V_SMD_solvation_energy_kJ_per_mol": -1990.6, "B3LYP-D4_zero_point_energy_kJ_per_mol": 409.2, "symmetry_number": 24, "searched": {"relaxations by the learned potential": 396, "constitutions ranked by DFT": 6, "forms that DFT began to relax": 10}, "its_clusters_with_outer_waters": [{"hydrogen_bonds_given_to_the_outer_waters": 12, "hydrogen_bonds_taken_from_them": 2, "ωB97M-V_charge_on_them_e": 0.99, "B3LYP-D4_bonds_to_the_centre_Å": {"H₂O": [2.018, 2.02, 2.039, 2.05, 2.105, 2.11]}, "ωB97M-V_chemical_potential_less_that_with_no_outer_waters_kJ_per_mol": -108.7}, {"hydrogen_bonds_given_to_the_outer_waters": 12, "hydrogen_bonds_taken_from_them": 2, "ωB97M-V_charge_on_them_e": 0.98, "B3LYP-D4_bonds_to_the_centre_Å": {"H₂O": [2.026, 2.027, 2.041, 2.057, 2.096, 2.103]}, "ωB97M-V_chemical_potential_less_that_with_no_outer_waters_kJ_per_mol": -104.3}, {"hydrogen_bonds_given_to_the_outer_waters": 12, "hydrogen_bonds_taken_from_them": 2, "ωB97M-V_charge_on_them_e": 1.02, "B3LYP-D4_bonds_to_the_centre_Å": {"H₂O": [2.021, 2.027, 2.031, 2.058, 2.094, 2.121]}, "ωB97M-V_chemical_potential_less_that_with_no_outer_waters_kJ_per_mol": -104.6}]}, {"species": "C₂H₂O₂S²⁻", "spin": "singlet", "ωB97M-V_most_negative_donor's_charge_e": -0.82, "ωB97M-V_levels_eV": {"highest filled": -6.967, "lowest empty": 1.146}, "ωB97M-V_dipole_D": 4.04, "ωB97M-V_SMD_solvation_energy_kJ_per_mol": -879.8, "B3LYP-D4_zero_point_energy_kJ_per_mol": 104.7, "symmetry_number": 1, "searched": {"relaxations by the learned potential": 132, "constitutions ranked by DFT": 1, "forms that DFT began to relax": 2}, "its_clusters_with_outer_waters": [{"hydrogen_bonds_given_to_the_outer_waters": 0, "hydrogen_bonds_taken_from_them": 9, "ωB97M-V_charge_on_them_e": -0.71, "ωB97M-V_chemical_potential_less_that_with_no_outer_waters_kJ_per_mol": -62.3}, {"hydrogen_bonds_given_to_the_outer_waters": 0, "hydrogen_bonds_taken_from_them": 9, "ωB97M-V_charge_on_them_e": -0.73, "ωB97M-V_chemical_potential_less_that_with_no_outer_waters_kJ_per_mol": -64.8}, {"hydrogen_bonds_given_to_the_outer_waters": 0, "hydrogen_bonds_taken_from_them": 8, "ωB97M-V_charge_on_them_e": -0.7, "ωB97M-V_chemical_potential_less_that_with_no_outer_waters_kJ_per_mol": -62.7}]}, {"species": "[Ru(C₂H₂O₂S)(H₂O)₄]⁺", "spin": "doublet", "spins_tried": ["doublet"], "ωB97M-V_⟨S²⟩": 0.755, "coordination_number": 6, "shape": "octahedral", "opposite_each_other": ["H₂O and H₂O", "H₂O and carboxyl O of C₂H₂O₂S", "H₂O and thiol S of C₂H₂O₂S"], "bonds_to_the_centre": [{"donor": "carboxyl O of C₂H₂O₂S", "B3LYP-D4_lengths_Å": [2.037], "ωB97M-V_bond_orders": [0.43]}, {"donor": "thiol S of C₂H₂O₂S", "B3LYP-D4_lengths_Å": [2.223], "ωB97M-V_bond_orders": [1.1]}, {"donor": "H₂O", "B3LYP-D4_lengths_Å": [2.089, 2.09, 2.151, 2.195], "ωB97M-V_bond_orders": [0.34, 0.34, 0.27, 0.2]}], "ωB97M-V_charges_e": {"Ru": 1.09, "C₂H₂O₂S": -0.85, "H₂O, on average": 0.19}, "ωB97M-V_spin_on_the_centre": 0.74, "most_positive_proton": {"on": "O", "ωB97M-V_charge_e": 0.446, "B3LYP-D4_bond_length_Å": 0.973}, "ωB97M-V_levels_eV": {"highest filled": -8.572, "lowest empty": -1.094}, "ωB97M-V_dipole_D": 17.89, "ωB97M-V_SMD_solvation_energy_kJ_per_mol": -411.2, "B3LYP-D4_zero_point_energy_kJ_per_mol": 378.7, "symmetry_number": 1, "searched": {"relaxations by the learned potential": 528, "constitutions ranked by DFT": 48, "forms that DFT began to relax": 18}, "B3LYP-D4_harmonic_wavenumbers_cm⁻¹": "42 62 82 104 119 135 139 146 151 168 174 193 203 230 291 324 373 384 396 410 415 448 484 542 562 565 592 650 719 738 743 766 794 878 938 1140 1228 1348 1378 1588 1590 1591 1602 1635 3057 3133 3713 3716 3729 3732 3788 3788 3798 3807", "B3LYP-D4_atoms_Å": "Ru 0.000 0.000 0.000; S -2.112 0.398 0.568; C -2.053 -0.364 2.231; C -0.995 -1.456 2.326; O -0.036 -1.427 1.454; O -1.053 -2.310 3.219; H -3.040 -0.765 2.500; H -1.792 0.414 2.968; O 2.092 -0.462 -0.478; O -0.484 -1.416 -1.459; O 0.758 1.325 1.426; O 0.086 1.443 -1.593; H 1.308 2.043 1.065; H 2.236 -0.825 -1.369; H -0.942 -1.073 -2.246; H -0.241 2.331 -1.372; H 2.505 -1.095 0.133; H 0.987 1.581 -1.932; H -1.008 -2.175 -1.149; H 1.292 0.891 2.114", "its_clusters_with_outer_waters": [{"hydrogen_bonds_given_to_the_outer_waters": 8, "hydrogen_bonds_taken_from_them": 6, "ωB97M-V_charge_on_them_e": 0.37, "B3LYP-D4_bonds_to_the_centre_Å": {"carboxyl O of C₂H₂O₂S": [2.052], "thiol S of C₂H₂O₂S": [2.249], "H₂O": [2.073, 2.075, 2.138, 2.189]}, "ωB97M-V_chemical_potential_less_that_with_no_outer_waters_kJ_per_mol": -45.4}], "the_first_cluster's_B3LYP-D4_atoms_Å": "Ru 0.000 0.000 0.000; S -2.012 0.699 0.722; C -2.123 -0.367 2.208; C -1.296 -1.630 2.073; O -0.315 -1.609 1.234; O -1.549 -2.635 2.760; H -3.172 -0.622 2.415; H -1.733 0.187 3.078; O 1.940 -0.822 -0.595; O -0.783 -1.029 -1.623; O 1.011 0.919 1.559; O 0.357 1.674 -1.282; H 1.334 1.827 1.344; H 1.929 -1.100 -1.552; H -1.521 -0.553 -2.113; H -0.449 2.082 -1.708; H 2.148 -1.624 -0.055; H 1.017 1.529 -2.011; H -1.122 -1.947 -1.395; H 1.774 0.389 1.939; O -1.801 2.793 -2.363; H -2.180 3.454 -1.719; H -1.585 3.295 -3.163; O 1.567 -1.283 -3.205; H 0.627 -1.229 -2.938; H 1.824 -0.354 -3.395; O -0.852 -4.781 1.163; H 0.112 -4.891 1.161; H -1.021 -4.071 1.829; O -2.714 0.261 -2.860; H -2.702 0.121 -3.819; H -2.483 1.213 -2.732; O 2.346 1.380 -3.079; H 3.024 1.438 -2.361; H 2.525 2.112 -3.689; O -1.169 3.790 1.598; H -0.235 3.800 1.294; H -1.418 2.846 1.536; O 2.971 -0.533 2.596; H 2.805 -1.420 2.202; H 3.828 -0.256 2.238; O -1.718 -3.437 -1.077; H -1.362 -3.936 -0.298; H -1.658 -4.049 -1.825; O 1.395 3.394 0.564; H 2.172 3.937 0.367; H 1.124 2.959 -0.278; O -2.746 4.510 -0.527; H -2.613 5.442 -0.760; H -2.163 4.351 0.259; O 2.090 -2.776 1.261; H 2.234 -3.732 1.215; H 1.119 -2.627 1.356; O 3.790 1.235 -0.744; H 3.467 1.962 -0.189; H 3.183 0.487 -0.544"}], "run_times": ["a search by a learned potential (OrbMol-v2, with a cheap continuum), with single points by B3LYP-D4 in C-PCM water in PySCF, 6 runs (3 to 23 atoms): 18 to 798 s each on 8 vCPUs (AMD EPYC).", "relaxation of the likeliest forms by B3LYP-D4 in C-PCM water, in PySCF, 2 runs (19 atoms): 747 to 863 s each on 8 vCPUs (AMD EPYC).", "a search by a learned potential (OrbMol-v2, with a cheap continuum), with single points and forces by B3LYP-D4 in C-PCM water in PySCF, 2 runs (19 to 23 atoms): 160 to 1,249 s each on 8 vCPUs (AMD EPYC, Intel Xeon).", "relaxation of the likeliest forms by B3LYP-D4 in C-PCM water, in PySCF, 2 runs (3 to 7 atoms): 17 to 64 s each on 4 vCPUs (AMD EPYC).", "vibrations by B3LYP-D4 in C-PCM water, in PySCF, 2 runs (3 to 7 atoms): 5 to 63 s each on 4 vCPUs (AMD EPYC).", "def2-TZVPD single points in PySCF, in four functionals in SMD water, and in ωB97M-V also in C-PCM and a vacuum, 11 runs (3 to 23 atoms): 11 to 1,552 s each on 4 vCPUs (AMD EPYC, Intel Xeon).", "vibrations by B3LYP-D4 in C-PCM water, in PySCF, 2 runs (19 to 20 atoms): 388 to 716 s each on 16 vCPUs (AMD EPYC, Intel Xeon).", "a search of outer waters by a learned potential (OrbMol-v2, with a cheap continuum), 7 runs (43 to 56 atoms): 372 to 1,204 s each on 32 vCPUs (AMD EPYC, Intel Xeon).", "relaxation with outer waters by B3LYP-D4 in C-PCM water, in PySCF, 6 runs (43 to 55 atoms): 437 to 1,447 s each on 16 vCPUs (AMD EPYC, Intel Xeon).", "vibrations with outer waters by B3LYP-D4 in C-PCM water, in PySCF, 16 runs (43 to 56 atoms): 1,373 to 2,616 s each on 32 vCPUs (AMD EPYC, Intel Xeon).", "def2-TZVPD single points in PySCF, in three functionals in SMD water, 6 runs (43 to 55 atoms): 531 to 2,246 s each on 16 vCPUs (AMD EPYC).", "relaxation of the likeliest forms by B3LYP-D4 in C-PCM water, in PySCF, 2 runs (23 atoms): 1,292 to 1,722 s each on 16 vCPUs (AMD EPYC).", "relaxation with outer waters by B3LYP-D4 in C-PCM water, in PySCF (56 atoms): 1,254 s on 32 vCPUs (AMD EPYC).", "def2-TZVPD single points in PySCF, in three functionals in SMD water (56 atoms): 1,202 s on 32 vCPUs (AMD EPYC)."]}